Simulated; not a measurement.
{"formula": "Ba2Pd3Ga5", "space_group": "Ibam", "property": "Bader charges", "method": {"name": "r²SCAN, with Bader's analysis of the density", "program": "our DFT code", "known_error": "In our tests on over 100 crystals, our DFT code's and VASP's mean charges of an element differed by 0.01 e in the median, and by about 0.3 e at most, in perchlorates, where our DFT code's match a calculation with all the electrons."}, "notes": ["Sites are numbered by element in the order of the structure's list, and are given only where an element's atoms differ by 0.05 e or more.", "A Bader charge is not an oxidation state: in a salt it's usually smaller, and in an alloy it also counts how the atoms share the space.", "Our own script averages the atoms' charges, and gives any maximum of the density on a bond between two like atoms of a non-metal or metalloid to those atoms.", "Electrons between the atoms, as in an electride, count as an atom's unless the density has a maximum there."], "values": {"mean_charges_e": {"Ba": 1.23, "Pd": -0.81, "Ga": -0.01}, "charges_of_unlike_sites_e": {"Pd1": -0.68, "Pd2": -0.88, "Ga1": 0.22, "Ga2": -0.04, "Ga3": -0.09}, "mean_basin_volumes_Å3": {"Ba": 25.1, "Pd": 23.1, "Ga": 19.0}}, "structure": {"cell": {"a": 10.867, "b": 13.011, "c": 6.067}, "sites": [["Ba", "8j", 0.2305, 0.3673, 0], ["Pd", "4a", 0, 0, 0.25], ["Pd", "8j", 0.1023, 0.6357, 0], ["Ga", "4b", 0.5, 0, 0.25], ["Ga", "8g", 0, 0.2212, 0.25], ["Ga", "8j", 0.1435, 0.1048, 0]], "relaxed_in": "r²SCAN", "starting_structure": "a calculated one from the Alexandria database"}, "ground_state": {"method": "r²SCAN", "program": "our DFT code", "energy_above_hull_meV_per_atom": 33, "magnetic_order": "none"}, "run_times": {"this_property": ["Our DFT code, r²SCAN single point with Bader charges (20 atoms, 256 k-points): 62 s on 16 vCPUs (Intel Xeon)."]}}